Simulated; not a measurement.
{"formula": "Cs2Na2CeO4", "space_group": "C2/m", "property": "effective masses", "method": {"name": "r²SCAN without spin–orbit coupling or phonons, as the bare bands' conductivity masses, averaged over each edge's carriers at 300 K", "program": "The DFT code and BoltzTraP2 26.3.1"}, "notes": ["A carrier's mass is the harmonic mean over directions.", "The distance to the next band is the least at one k-point, among the states within 0.1 eV of the edge.", "A density-of-states mass gives the effective density of states at 300 K, and can lie under the conductivity mass where a band isn't parabolic.", "Values are capped at 50 mₑ. A heavier mass is only rough, and the interpolation's noise can make it far too light.", "Coordinates of k are in the reciprocal axes of the conventional cell.", "The remaining notes are on the crystal's structure and ground state.", "The gap in r²SCAN is typically 20 to 30% too narrow, by our tests."], "caution": "Some of these results are doubtful; see the notes after them.", "structure": {"cell": {"a": 13.792, "b": 3.756, "c": 6.921, "beta": 109.95}, "sites": [["Cs", "4i", 0.1377, 0, 0.5414], ["Na", "4i", 0.3216, 0, 0.0308], ["Ce", "2a", 0, 0, 0], ["O", "4i", 0.1721, 0, 0.1301], ["O", "4i", 0.4914, 0, 0.2035]], "relaxed_in": "r²SCAN", "starting_structure": "a calculated one from the Alexandria database"}, "values": {"electron_mass_mₑ": "over 50", "electron_masses_by_direction_mₑ": {"along b": 24, "at 5° from c": "over 50", "at 5° from the normal to the bc plane": "over 50"}, "electron_density_of_states_mass_mₑ": 21, "effective_density_of_conduction_states_at_300_K_per_cm3": 2.3e+21, "conduction_bottom_at": "Γ", "distance_to_the_next_conduction_band_eV": 0.05, "hole_mass_mₑ": 8.3, "hole_masses_by_direction_mₑ": {"at 23° from [101]": 4.2, "along b": 12, "at 15° from [10−1]": 26}, "hole_density_of_states_mass_mₑ": 14, "effective_density_of_valence_states_at_300_K_per_cm3": 1.3e+21, "valence_top_at": "zone-boundary point k = (1, 0, 0)", "distance_to_the_next_valence_band_eV": 0.05}, "ground_state": {"method": "r²SCAN", "program": "dft", "energy_above_hull_meV_per_atom": 44, "magnetic_order": "none"}, "notes_on_the_results": {"notes": ["Electrons, whose edge lies at Γ: 24.5 mₑ along b, 62 at 5° from c and 450 at 5° from the normal to the bc plane, with a harmonic mean of 51. Their density-of-states mass, with all bands and valleys, is 20.5 mₑ. At the edge's own wavevector, the next band lies 0.16 eV higher. Among the states within 0.1 eV of the edge, that vertical distance falls to about 0.05 eV.", "HSE06 puts the conduction bottom at zone-boundary point k = (0.5, 0.5, 0), so the electrons' masses may differ from these.", "HSE06 puts the valence top near k = (0, 0.17, 0.5), so the holes' masses may differ from these.", "The conduction band may be cerium's 4f, which r²SCAN misplaces."], "on_the_method": {"known_error": "We have no test on bands as narrow as its electrons' and holes', whose masses depend strongly on the functional, and whose real carriers often hop as small polarons."}}, "run_times": {"this_property": ["r²SCAN single point with band energies, 2 runs (9 atoms, 60 k-points): 10 s (bands at 10 k-points) and 21 s (bands at 112 k-points) on 4 vCPUs (Intel Xeon).", "r²SCAN single point with band energies, 3 runs (9 atoms, 60 k-points): from 9 s (bands at 305 k-points) to 18 s (bands at 320 k-points) on 16 vCPUs (Intel Xeon), summing to 36 s.", "BoltzTraP2, band interpolation and Boltzmann transport (9 atoms, 10 bands, 387 irreducible k-points): 15 s on 4 vCPUs (AMD EPYC).", "Together these used 13 vCPU-minutes."]}}